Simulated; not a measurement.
{"formula": "Ca3Cr2Si3O12", "space_group": "Ia-3d", "property": "the elastic constants, and the bulk, shear and Young's moduli", "method": {"name": "small strains, starting from the crystal as relaxed in r²SCAN+rVV10", "program": "our DFT code", "run_in": "r²SCAN+rVV10", "as_run": ["Our DFT code strained the relaxed crystal, in r²SCAN+rVV10."], "in_general": "The cell is strained slightly along each independent direction, its atoms are relaxed, and the elastic constants are read from the stresses, in the ground state's own method and magnetic order. The moduli are Hill's means for a dense polycrystal at 0 K. They say how a perfect crystal gives at first, and nothing of when it yields or breaks. Our DFT code, VASP or ABINIT gives the forces and stresses, and our own scripts fit the constants to them. Outside our DFT code they also relax the atoms, and they correct VASP's stress for its cutoff."}, "notes": ["Our DFT code strained the relaxed crystal, in r²SCAN+rVV10."], "values": {"bulk_modulus_in_GPa": 166, "shear_modulus_in_GPa": 97, "Young's_modulus_in_GPa": 243}, "structure": {"cell": {"a": 11.969}, "sites": [["Ca", "24c", 0.125, 0, 0.25], ["Cr", "16a", 0, 0, 0], ["Si", "24d", 0.375, 0, 0.25], ["O", "96h", 0.0392, 0.0483, 0.6543]], "relaxed_in": "r²SCAN+rVV10", "starting_structure": "a measured one from the Crystallography Open Database"}, "notes_on_the_results": {"notes": ["Elastic constants in GPa (atoms relaxed under strains of about 1%): C₁₁ = 318, C₁₂ = 90.2, C₄₄ = 86.9.", "A polycrystal, by Hill's mean: bulk modulus 166 GPa, shear modulus 96.8 GPa, Young's modulus 243 GPa, Poisson's ratio 0.26."]}, "run_times": {"this_calculation": ["Our DFT code, r²SCAN+rVV10 relaxation in a fixed cell for the elastic constants, 3 runs (80 atoms, 3×3×3 k-mesh, spin-polarised): from 30 s (2 steps) to 2.7 min (5 steps) on 16 vCPUs (AMD EPYC), summing to 5.4 min."]}}